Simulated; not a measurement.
{"formula": "NaPb2AcS4", "space_group": "I4/mmm", "property": "refractive index and optical absorption", "method": {"name": "r²SCAN with spin–orbit coupling, by independent particles, with the shift that would give HSE06's gap without the coupling, and without excitons, local fields or phonons", "program": "dft", "known_error": "In our tests it missed 15 measured gaps of compounds of Tl, Pb or Bi by 0.4 eV on average, mostly too low, and eight refractive indices were 4% too high."}, "notes": ["Each transition is smeared by 0.1 eV, which limits how well an onset is placed.", "The remaining notes are on the crystal's structure and ground state.", "The ground state's two gaps alone don't show whether spin–orbit coupling has inverted the bands.", "Without spin–orbit coupling, the gap in r²SCAN+rVV10 of a compound of Pb, Bi or Po can be far wider than the real one, as it is in PbTe and Bi₂Te₃.", "With spin–orbit coupling a gap in r²SCAN+rVV10 is usually too narrow, unless the bands are inverted, so it needn't be nearer the real one than the gap without."], "structure": {"cell": {"a": 5.952, "c": 11.929}, "sites": [["Na", "2a", 0, 0, 0], ["Pb", "4d", 0, 0.5, 0.25], ["Ac", "2b", 0, 0, 0.5], ["S", "4c", 0, 0.5, 0], ["S", "4e", 0, 0, 0.2502]], "relaxed_in": "r²SCAN+rVV10", "starting_structure": "a calculated one from the Alexandria database"}, "values": {"refractive_index_at_long_wavelengths": 3.26, "electronic_permittivity": 10.6, "refractive_index_at_589_nm": 3.54, "refractive_index_at_589_nm_by_polarisation": {"across c": 3.5, "along c": 3.6}, "birefringence_at_long_wavelengths": 0.06, "birefringence_at_589_nm": 0.098, "abbe_number": null, "onset_of_direct_absorption_at_1_per_μm_eV": 0.74, "onset_above_band_gap_eV": 0.12, "onset_of_direct_absorption_at_10_per_μm_eV": 1.82, "direct_absorption_at_589_nm_per_μm": 21, "efficiency_of_an_ideal_solar_cell_0.5_μm_thick_by_direct_absorption_percent": 17.9}, "ground_state": {"method": "r²SCAN+rVV10", "program": "dft", "energy_above_hull_meV_per_atom": 0, "magnetic_order": "none"}, "notes_on_the_results": {"notes": ["Every transition is moved up by 0.19 eV, which without the coupling would make the least direct gap 1.34 eV, as in HSE06. The coupling narrows r²SCAN's least direct gap by 0.73 eV, to 0.43 eV, which the shift makes 0.61 eV. It narrows r²SCAN's band gap by 0.73 eV, and the same change turns the 1.34 eV in HSE06 into 0.61 eV.", "The polarisations' onsets lie close together: their spread, from where one reaches 1 per μm to where all do, is 0.01 eV.", "Up to 8 eV, the mean ε₂, smoothed by 0.1 eV, has peaks of 15 at 3.3 eV and 6.6 at 7.0 eV.", "Light of 589 nm lies above the direct gap, so the index there is the real part of a complex one, which we haven't tested and which can change fast with the wavelength. The mean index doesn't rise from 656 nm to 486, where it is 3.74 and 3.64, so it has no Abbe number.", "Sunlight (AM1.5G) offers 61.8 mA/cm² above the band gap of 0.61 eV, of which a film 500 nm thick on a mirror, with no reflection at its front, absorbs 57.2. With only the radiative loss of a perfect absorber with that gap, a film's efficiency would be 17.9%.", "Without the coupling, by the same functional and shift, absorption would reach 1 per μm at 1.56 eV, which is 0.22 eV above its band gap of 1.34 eV; the spread between polarisations would be 0.33 eV; at 589 nm the absorption would be 6.3 per μm and the index 3.58; a film's efficiency would be 28.2%."]}, "run_times": {"this_property": ["r²SCAN single point, 2 runs (8 atoms): 4 s (75 k-points) and 16 s (200 k-points) on 4 vCPUs.", "r²SCAN single point with band energies, 2 runs (8 atoms, 75 k-points): 14 s (bands at 19 k-points) and 21 s (bands at 50 k-points) on 4 vCPUs (Intel Xeon).", "HSE06 single point with band energies (8 atoms, 75 k-points, bands at 4 k-points): 34 s on 16 vCPUs (Intel Xeon).", "r²SCAN+SOC single point with band energies (8 atoms, 75 k-points, with a search for the band edges over many further k-points): 86 s on 16 vCPUs (Intel Xeon).", "r²SCAN+SOC ground state and band symmetries (8 atoms, 4×4×4 k-mesh): 38 s on 16 vCPUs (Intel Xeon).", "r²SCAN+SOC single point with independent-particle optics (8 atoms, 147 k-points, 9,408-point k-mesh for the optics, 102 empty bands): 32 min on 32 vCPUs (Intel Xeon).", "r²SCAN single point with independent-particle optics (8 atoms, 147 k-points, 9,408-point k-mesh for the optics, 51 empty bands): 3.2 min on 16 vCPUs (Intel Xeon).", "r²SCAN single point with independent-particle optics (8 atoms, 75 k-points, 51 empty bands, k·p interpolation between the k-points): 2.5 min on 4 vCPUs (Intel Xeon).", "Together these used 19 vCPU-hours."]}}